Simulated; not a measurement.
{"formula": "MnScInTe3", "space_group": "P2_1/m", "property": "magnetic ordering temperature, exchange couplings and magnons", "method": {"name": "r²SCAN linear response, with a classical Monte Carlo", "program": "The DFT code and UppASD 6.0.2"}, "notes": ["The spins are turned slightly, with all the electrons free to relax, and the energy is mapped on E = −Σ J e·e over pairs of unit vectors, so a positive J favours parallel spins.", "The Curie–Weiss temperature is much rougher than an ordering temperature, and can have the wrong sign where couplings compete.", "A coupling's neighbours are the number of such pairs that an atom of its first site has, on average.", "With the same couplings, quantum spins S would have mean-field and Curie–Weiss temperatures (S + 1)/S times as large as these classical ones.", "The values leave out spin–orbit coupling.", "The remaining notes are on the crystal's structure and ground state.", "Without a U, the gap in r²SCAN+rVV10 of a compound with moments on an open d shell can be several times too narrow.", "r²SCAN+rVV10 can choose the wrong magnetic order, or give one to a crystal that really has none."], "caution": "Some of these results are doubtful; see the notes after them.", "structure": {"cell": {"a": 9.071, "b": 4.251, "c": 9.966, "beta": 106.87}, "sites": [["Mn", "2e", 0.0757, 0.25, 0.1008], ["Sc", "2e", 0.6683, 0.25, 0.639], ["In", "2e", 0.2028, 0.25, 0.7211], ["Te", "2e", 0.111, 0.25, 0.3772], ["Te", "2e", 0.5462, 0.25, 0.3377], ["Te", "2e", 0.77, 0.25, 0.9623]], "relaxed_in": "r²SCAN+rVV10", "starting_structure": "a calculated one from the Open Quantum Materials Database"}, "values": {"neel_temperature_K": 41, "mean_field_temperature_K": 467, "curie_weiss_temperature_K": -829, "model_keeps_the_order": true, "magnon_bandwidth_meV": 31, "mean_spins_with_what_they_induce_μB": {"Mn": 4.81}, "chief_couplings": [{"pair": "Mn–Mn", "distance_Å": 2.97, "neighbours": 2, "spins": "opposed", "J_meV": -81.7}, {"pair": "Mn–Mn", "distance_Å": 4.25, "neighbours": 2, "spins": "parallel", "J_meV": -23.4}, {"pair": "Mn–Mn", "distance_Å": 8.72, "neighbours": 2, "spins": "opposed", "J_meV": -1.1}, {"pair": "Mn–Mn", "distance_Å": 11.3, "neighbours": 2, "spins": "opposed", "J_meV": -1.9}]}, "ground_state": {"method": "r²SCAN+rVV10", "program": "dft", "energy_above_hull_meV_per_atom": 38, "magnetic_order": "antiferromagnetic"}, "notes_on_the_results": {"notes": ["In this calculation it is an insulator.", "All of one atom's couplings add up to: Mn +121 meV. In such a sum each counts as positive where it favours this order. The model fades them out between 7 and 14 Å, and each sum is of the faded ones, though the chief couplings are given whole. In the model, parallel spins lie 168 meV per spin above this order, with the structure held.", "In the model this order is stable against every small turn, so no spiral, canting or other order lies lower.", "The order's stiffness depends on distant couplings, which fade out of the model between 7 and 14 Å, so the Monte Carlo's figure is rough.", "The magnons are from linear spin-wave theory without anisotropy, and long waves travel at 13 km/s in the fastest direction and 2.2 in the slowest. But the long waves depend too much on distant couplings for that to be given as a value.", "The response is on a k-mesh of 80 points, with a smearing of 0.05 eV.", "For Cr, Mn, Fe and Ni, r²SCAN's couplings are usually too strong (judging by Alaei et al., arXiv:2504.15764). Classical spins order too low, which partly hides that in the temperature.", "The remaining notes are on the crystal's structure and ground state.", "The crystal's relaxation moved far from the starting structure."]}, "run_times": {"this_property": ["r²SCAN single point (12 atoms, 40 k-points, spin-polarised, light settings): 30 s on 4 vCPUs (Intel Xeon).", "r²SCAN single point with exchange couplings (12 atoms, 80 k-points, spin-polarised): 16 min on 16 vCPUs (Intel Xeon).", "UppASD, classical Heisenberg Monte Carlo temperature scan with the model's ground state and spin waves (2 spins and 64 couplings per cell, supercells of some thousands of spins): 2.9 min on 2 vCPUs (AMD EPYC).", "Together these used 4.3 vCPU-hours."]}}